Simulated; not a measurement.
{"formula": "Fe14CoZn", "space_group": "Cmmm", "property": "magnetic ground state among collinear orders", "method": {"name": "r²SCAN", "program": "dft", "known_error": "On metals of V to Ni other than oxides and halides in our tests, it told rightly whether a magnet has a net moment or is an antiferromagnet in 82 of 96, made strong magnets' net moments 14% too large on average, and gave moments to 13 of 22 that have no magnetic order. Its competing phases and elements may have used any of our builds. Put on one zero, their energies agreed within 0.13 meV per atom in nine of ten, but about one magnetic run in fifty ended in another state."}, "notes": ["The moments are spins alone, and a site's is that within a sphere whose radius is about 0.4 of its atom's shortest bond.", "A label such as Fe1 counts that element's sites, in the structure's order.", "Moments that are too large can reverse the polarisation's sign, as they do in iron.", "r²SCAN puts the magnetic metals Cr, Fe and Co too low in energy beside many of their compounds, so one that has been made can seem unstable, most of all where that element is among its competing phases.", "In our tests r²SCAN made most magnetic metals' net moments too large, a few by over half. A weak moment can be several times too large, and even a large one may not be real."], "caution": "Some of these results are doubtful; see the notes after them.", "values": {"magnetic_order": "ferromagnetic", "kind_of_order_is_decided_in_this_method": true, "net_moment_μB_per_formula_unit": 38.45, "magnetisation_T": 2.38, "site_moments_μB": {"Fe1": 2.83, "Fe2": 2.75, "Fe3": 2.78, "Fe4": 2.79, "Fe5": 2.73, "Fe6": 2.8, "Co": 1.93, "Zn": -0.09}, "spin_polarisation_at_fermi_level_percent": -49, "list_of_orders": [{"order": "parallel spins", "energy_meV_per_magnetic_atom": 0}, {"order": "spins opposed in all of the Fe2–Fe6 pairs at 2.46 Å, none of the Co–Fe6 pairs at 2.46 Å, none of the Fe3–Fe5 pairs at 2.48 Å, none of the Fe1–Fe3 pairs at 2.48 Å and none of the Co–Fe4 pairs at 2.48 Å", "energy_meV_per_magnetic_atom": 96}, {"order": "spins opposed in none of the Fe2–Fe6 pairs at 2.46 Å, none of the Co–Fe6 pairs at 2.46 Å, none of the Fe3–Fe5 pairs at 2.48 Å, all of the Fe1–Fe3 pairs at 2.48 Å and none of the Co–Fe4 pairs at 2.48 Å", "energy_meV_per_magnetic_atom": 97}]}, "structure": {"cell": {"a": 5.758, "b": 8.088, "c": 8.069}, "sites": [["Fe", "2a", 0, 0, 0], ["Fe", "2b", 0.5, 0, 0], ["Fe", "4e", 0.25, 0.25, 0], ["Fe", "4f", 0.25, 0.25, 0.5], ["Fe", "8n", 0, 0.2475, 0.2496], ["Fe", "8o", 0.256, 0, 0.2499], ["Co", "2c", 0.5, 0, 0.5], ["Zn", "2d", 0, 0, 0.5]], "relaxed_in": "r²SCAN", "starting_structure": "a calculated one from the Alexandria database"}, "ground_state": {"method": "r²SCAN", "program": "dft", "energy_above_hull_meV_per_atom": 9}, "notes_on_the_results": {"notes": ["By their coarse meshes of k-points, the list's energies can be several meV off.", "The polarisation is averaged over about 0.1 eV, and is negative since it favours the minority spin.", "This is the lowest state found from 51 collinear starts. The list's distances and energies, per Fe or Co atom, are from rougher runs with fewer k-points, on the structure relaxed from parallel spins. With the two compared states relaxed and with the full k-points, the best other state lies 96 meV per Fe or Co atom higher. The list leaves out further states, from +161 up."]}}